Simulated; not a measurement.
{"formula": "SnGe3Te4", "space_group": "R3m", "property": "effective masses", "method": {"name": "r²SCAN+rVV10 without spin–orbit coupling or phonons, as the bare bands' conductivity masses, averaged over each edge's carriers at 300 K", "program": "The DFT code and BoltzTraP2 26.3.1", "known_error": "Our tests don't cover masses that fail their checks, or that are from a gap under 0.1 eV."}, "notes": ["The remaining notes are on the crystal's structure and ground state.", "The ground state's two gaps alone don't show whether spin–orbit coupling has inverted the bands."], "caution": "Some of these results are doubtful; see the notes after them.", "structure": {"cell": {"a": 8.494, "c": 11.069}, "sites": [["Sn", "3a", 0, 0, 0], ["Ge", "9b", 0.1666, 0.8334, 0.315], ["Te", "3a", 0, 0, 0.5189], ["Te", "9b", 0.1694, 0.8306, 0.8517]], "relaxed_in": "r²SCAN+rVV10", "starting_structure": "an ordered model of a disordered alloy, made by putting other elements into a structure from the Materials Project or the Crystallography Open Database and relaxing it with the learned potential PET-OMat"}, "values": {"electron_mass_mₑ": null, "hole_mass_mₑ": null}, "ground_state": {"method": "r²SCAN+rVV10", "program": "dft", "energy_above_hull_meV_per_atom": 38, "magnetic_order": "none"}, "notes_on_the_results": {"notes": ["Carrier masses, by BoltzTraP2 on the DFT code's bands in r²SCAN+rVV10 without spin–orbit coupling, whose gap is 0.10 eV. They are averaged over the carriers in all of a band edge's valleys at 300 K, with one relaxation time. Below, k is in the reciprocal axes of the conventional cell. The figures in these notes are only a guide, and aren't given as values.", "Electrons, whose edge lies at the zone-boundary point k = (0, 0, 1.5): 0.37 mₑ in the ab plane and 0.14 along c, with a harmonic mean of 0.24. Their density-of-states mass, with all bands and valleys, is 0.43 mₑ. Two bands meet at the edge.", "Holes, whose edge lies at the zone-boundary point k = (0, 0, 1.5): 0.12 mₑ in the ab plane and 0.088 along c, with a harmonic mean of 0.11. Their density-of-states mass, with all bands and valleys, is 0.093 mₑ. At the edge's own wavevector, the next band lies 0.80 eV lower. Among the states within 0.1 eV of the edge, that vertical distance falls to about 0.69 eV.", "With a gap under 0.1 eV the masses are unsure, since a slight error in the levels could close it, or change a light mass greatly.", "The remaining notes are on the crystal's structure and ground state.", "In r²SCAN+rVV10, a gap as narrow as this crystal's is often half the real one, or less."]}, "run_times": {"this_property": ["r²SCAN+rVV10 single point with band energies (8 atoms, 108 k-points, bands at 35 k-points): 14 s on 4 vCPUs (AMD EPYC).", "r²SCAN+rVV10 single point with band energies, 5 runs (8 atoms, 108 k-points): from 9 s (bands at 153 k-points) to 15 s (bands at 320 k-points) on 16 vCPUs (AMD EPYC), summing to 64 s.", "BoltzTraP2, band interpolation and Boltzmann transport (8 atoms, 9 bands, 675 irreducible k-points): 25 s on 4 vCPUs (AMD EPYC).", "Together these used 20 vCPU-minutes."]}}